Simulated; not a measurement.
{"formula": "Mg2HgZnSe4", "space_group": "I-42m", "property": "doping limits", "method": {"name": "r²SCAN+rVV10 supercells of the charged native defects, at one k-point, corrected for their size, and set against HSE06's band edges", "program": "VASP 6.6.1, with our DFT code for the band edges and the permittivity, and pydefect 0.10.1 for the correction", "known_error": "Where two crystals' limits differed by 0.75 eV or more, the one with the lower value had reached the higher measured carrier density in 26 of 26 p-type pairs, mostly against three oxides, and 36 of 47 n-type ones, and in wide gaps the limits can be too hopeful by 0.7 eV or more."}, "notes": ["A limit is the Fermi level at which the first of these native defects costs nothing, and says nothing of whether a dopant dissolves or is shallow.", "The remaining notes are on the crystal's structure and ground state.", "The gap in r²SCAN+rVV10 is typically 20 to 30% too narrow, by our tests.", "With spin–orbit coupling a gap in r²SCAN+rVV10 is usually too narrow, so it needn't be nearer the real one than the gap without."], "caution": "Some of these results are doubtful; see the notes after them.", "values": {"host_band_gap_eV": 2.13, "p_type_limit_above_valence_band_eV": 0.16, "n_type_limit_below_conduction_band_eV": -0.08, "growth_for_these_limits": "the best for each doping"}, "structure": {"cell": {"a": 5.936, "c": 11.681}, "sites": [["Mg", "4d", 0, 0.5, 0.25], ["Hg", "2a", 0, 0, 0], ["Zn", "2b", 0, 0, 0.5], ["Se", "8i", 0.2338, 0.2338, 0.3747]], "relaxed_in": "r²SCAN+rVV10", "starting_structure": "a calculated one from the Alexandria database"}, "ground_state": {"method": "r²SCAN+rVV10", "program": "our DFT code", "energy_above_hull_meV_per_atom": 29, "magnetic_order": "none"}, "notes_on_the_results": {"notes": ["The limits are from vacancies of Mg, Hg, Zn and Se; interstitial Mg, Hg, Zn and Se; the antisites Se on Mg, Se on Hg, Se on Zn, Mg on Se, Hg on Se and Zn on Se. Net charges are in brackets, with any spin. With its electrons paired, each is taken at its usual charges, or, if it has none, at growing charges of both signs, up to one that is too great for it, and beyond 4 only as far as its ions' full charges lead. Unpaired electrons are tried where one of those states has a level for them. A listed state needn't be the defect's stable one anywhere in the gap, and at a high charge may include carriers that the host traps beside it. The supercell has 48 atoms, and its images lie 11.1 Å apart. There, at one mean-value k-point, away from Γ, VASP relaxed 68 defect structures with PBEsol, and then, with r²SCAN+rVV10, each defect's best at each charge that it held. A relaxation stops, often at its first step in the second functional, once it is predicted to gain under 4 meV more in the first or 8 meV in the second, and that gain is counted. One that runs out of steps may have up to 50 meV left. The size correction (after Kumagai and Oba) uses a static permittivity of 9.8 to 10.1 by axis.", "Aligned by the mean electrostatic potential, HSE06's valence-band top lies 0.31 eV below r²SCAN+rVV10's, and its conduction-band bottom 0.21 eV above r²SCAN+rVV10's, whose gap is 1.61 eV with the supercell's settings. These values leave out spin–orbit coupling, which narrows the ground state's gap by 0.11 eV. The chemical potentials are bounded by the crystal's competing phases, calculated in our DFT code with r²SCAN+rVV10 at 0 K. Any lower form of its own formula is ignored. These energies put the crystal 29 meV per atom above its competing phases of other formulas, which is within the functional's error, so it is taken as level with them, which narrows the chemical potentials' range or fixes them.", "p-type limit: 0.16 eV, counted from the valence-band top into the gap. With the Fermi level there, interstitial Zn (2+) costs nothing. By HSE06's edges that is too near the edge to tell whether p-type doping is hindered. This is with chemical potentials, counted from the elements at 0 K, of −2.88 eV for Mg, −0.44 eV for Hg, −1.59 eV for Zn and −0.07 eV for Se, in equilibrium with solid HgSe from the Materials Project, solid MgSe from the Materials Project, solid ZnSe from the Materials Project and solid MgSe₂ from the Materials Project.", "In that growth, with the Fermi level at the valence-band top, the formation energies, in the order in which the donors would pin it, are −0.31 eV for interstitial Zn (2+), −0.28 eV for interstitial Mg (2+), −0.04 eV for interstitial Hg (2+), 0.37 eV for Se on Mg (2+), 0.43 eV for Se on Zn (2+), 0.66 eV for the Se vacancy (2+), 0.68 eV for Se on Hg (2+), 0.68 eV for Hg on Se (2+), 1.84 eV for Zn on Se (4+), 2.21 eV for Mg on Se (4+), 2.62 eV for Mg on Se (3+, spin 1/2), 0.87 eV for Se on Mg (+, spin 1/2), 0.90 eV for Se on Hg (+, spin 1/2), 0.91 eV for Se on Zn (+, spin 1/2), 3.16 eV for Zn on Se (3+, spin 1/2), 2.21 eV for Mg on Se (2+), 2.21 eV for Zn on Se (2+), 1.45 eV for interstitial Hg (+, spin 1/2), 2.26 eV for Hg on Se (+, spin 1/2) and 3.76 eV for Zn on Se (+, spin 1/2). Where a defect costs more at a greater charge, by these energies it never takes that charge with the Fermi level in the gap. Interstitial Zn (2+) has 4 Se at 2.48 to 2.51 Å.", "n-type limit: −0.08 eV, counted from the conduction-band bottom into the gap, and so inside the band. Only with the Fermi level there would the Mg vacancy (2−) cost nothing. By HSE06's edges that is too near the edge to tell whether n-type doping is hindered. This is with chemical potentials, counted from the elements at 0 K, of −2.44 eV for Mg, 0.00 eV for Hg, −1.15 eV for Zn and −0.51 eV for Se, in equilibrium with elemental Hg, solid HgSe from the Materials Project, solid MgSe from the Materials Project and solid ZnSe from the Materials Project.", "In that growth, with the Fermi level at the conduction-band bottom, the formation energies, in the order in which the acceptors would pin it, are 0.15 eV for the Mg vacancy (2−), 0.22 eV for the Zn vacancy (2−), 0.38 eV for the Hg vacancy (2−), 2.06 eV for Se on Mg (2−), 2.78 eV for interstitial Se (2−), 3.07 eV for the Se vacancy (2−), 1.62 eV for the Mg vacancy (−, spin 1/2), 1.63 eV for the Zn vacancy (−, spin 1/2), 1.83 eV for the Hg vacancy (−, spin 1/2), 3.90 eV for Hg on Se (2−), 2.18 eV for Se on Mg (−, spin 1/2), 2.84 eV for the Se vacancy (−, spin 1/2), 3.00 eV for interstitial Se (−, spin 1/2) and 3.16 eV for Hg on Se (−, spin 1/2). Where a defect costs more at a greater charge, by these energies it never takes that charge with the Fermi level in the gap. For Mg on Se (2−), Mg on Se (4−), a lower form of Hg on Se (2−), Hg on Se (4−), Zn on Se (2−) and Zn on Se (4−) there is only a rough estimate from PBEsol, by which each would pin the Fermi level later. Around the Mg vacancy (2−), its 4 nearest Se (at first 2.56 Å away) move about 0.2 Å inwards.", "Se on Mg (4+), Se on Mg (3+), Se on Hg (4+), Se on Hg (3+), Se on Zn (4+), Se on Zn (3+), Hg on Se (4+) and Hg on Se (3+) are left out, since each doesn't hold that charge here, and takes electrons from the valence band or from distant atoms. Se on Mg (4−) is left out, since it doesn't hold that charge here, and gives electrons to the conduction band or to distant atoms. Whether a defect holds a charge was tested only in PBEsol or r²SCAN, so a state that is left out might be held with the Fermi level between r²SCAN's band edge and HSE06's. Both limits lie beyond r²SCAN's own band edges, so such a state could pin the Fermi level sooner. A hole or an electron in a wide orbital that is made of a band's own states is taken to move with that band's edge from r²SCAN to HSE06. The formation energies above include that change, which is 0.21 eV for the Se vacancy (−, spin 1/2), 0.31 eV for the Mg vacancy (−, spin 1/2), 0.31 eV for the Hg vacancy (−, spin 1/2) and 0.31 eV for the Zn vacancy (−, spin 1/2)."]}, "run_times": {"this_property": ["Our DFT code, r²SCAN single point, 2 runs (8 atoms): 8 s (75 k-points) and 9 s (200 k-points) on 4 vCPUs (Intel Xeon 6975P-C).", "Our DFT code, r²SCAN single point with band energies, 3 runs (8 atoms): from 9 s (75 k-points, bands at 3 k-points) to 15 s (75 k-points, bands at 49 k-points) on 4 vCPUs, summing to 33 s.", "Our DFT code, HSE06 single point (8 atoms, 75 k-points): 30 s on 16 vCPUs (AMD EPYC).", "Our DFT code, r²SCAN DFPT Γ-point phonons, permittivity and Born charges with their ground state (8 atoms, 75 k-points, 7×7×7 k-mesh for the density and further k-points of its own for the field's response): 88 s on 4 vCPUs (AMD EPYC 9R45).", "pydefect, finite-size charge corrections, 102 runs: 2 to 4 s each on 4 vCPUs, summing to 4.1 min.", "Its runs, timed or not, include those on the perfect crystal, and any on an element, but not those behind its hull of competing phases."]}}